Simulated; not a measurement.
{"formula": "SrAgMgF6", "space_group": "P4_2nm", "property": "band gap and magnetic moments under pressure", "method": {"name": "r²SCAN, from cells of slightly less and more volume with the shape and atoms relaxed, at 0 K", "program": "dft", "known_error": "In our tests of r²SCAN on nine mostly stiff crystals without moments, the gap's dE/d ln V was on average 1.0 eV from the measured one and its dE/dP 7 meV per GPa, though a soft crystal's error per GPa can be many times that, and those tests say nothing of a magnet's slopes."}, "notes": ["The remaining notes are on the crystal's structure and ground state.", "r²SCAN can choose the wrong magnetic order, or give one to a crystal that really has none."], "caution": "Some of these results are doubtful; see the notes after them.", "values": {"gap_slope_with_pressure_meV_per_GPa": null, "gap_slope_with_log_volume_eV": null, "least_direct_gap_slope_with_log_volume_eV": null, "log_moment_slope_with_log_volume": null, "hydrostatic_bulk_modulus_GPa": null}, "structure": {"cell": {"a": 5.027, "c": 10.463}, "sites": [["Ag", "2a", 0, 0, 0], ["Sr", "2a", 0, 0, 0.3261], ["Mg", "2a", 0, 0, 0.6641], ["F", "4c", 0.1748, 0.1748, 0.8108], ["F", "4c", 0.204, 0.204, 0.5163], ["F", "4c", 0.2255, 0.2255, 0.154]], "relaxed_in": "r²SCAN", "starting_structure": "a calculated one from the Alexandria database"}, "ground_state": {"method": "r²SCAN", "program": "dft", "energy_above_hull_meV_per_atom": 119, "band_gap_eV": 0.77, "magnetic_order": "antiferromagnetic"}, "notes_on_the_results": {"notes": ["Under pressure the cell has a strain that costs next to nothing, so no slope is given.", "A small strain leads to a lower energy, so the structure may be unstable, and these results are for it with its symmetry kept.", "The remaining notes are on the crystal's structure and ground state.", "Without a U, the gap in r²SCAN of a compound with moments on an open d shell can be several times too narrow."]}, "run_times": {"this_property": ["r²SCAN relaxation in a fixed cell, 5 runs (36 atoms, 72 k-points, spin-polarised): from 98 s (4 steps) to 6.2 min (11 steps) on 16 vCPUs (Intel Xeon), summing to 15 min."]}}